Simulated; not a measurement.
{"material": "amorphous Ti₈₄Zr₁₆ oxide", "family": "amorphous high-κ oxides", "design": {"base": "Ti", "second": "Zr", "second_percent": 16, "third": null, "third_percent": 0, "fourth": null, "fourth_percent": 0, "nitrogen": 0}, "nominal_atomic_percent": {"O": 66.67, "Ti": 28.0, "Zr": 5.33}, "method": "One cell of this glass, which learned potentials quenched from the melt and DFT then relaxed. One cell's values scatter about the glass's. Springs kept the hot anions from pairing. So fast a quench leaves more disorder than a real glass has, and the composition may really crystallise or unmix. VASP then calculated the cells in r²SCAN+rVV10 at one k-point, without spin. A cell counts as relaxed if no force is over 0.15 eV/Å. A learned potential proposes how the ions follow a strain or a field, and directions in which it slides are pinned. That can leave one cell's modulus a fifth too high. The moduli are Voigt's averages, an upper bound. Neighbours are counted within 1.32 times the cation's usual distance to its three nearest anions, and their means are over the cations. The mean bond length averages each kind of bond's median. The formation energy is from the elements' crystals and molecules, whose runs had their own cutoff and k-meshes, with no correction. The electrons' responses are plain r²SCAN's. The spectrum is of independent electrons on a finer mesh, with the empty bands raised by HSE06's shift. Tauc's line is fitted where α is 30,000 to 200,000 per cm, and no gap is given where it ends well below the cells' lowest transitions. The index is at 633 nm, from ε∞ in a finite field, with that spectrum's dispersion.", "check_against_measurements": {"summary": "Against measurements on dense films and bulk glasses of oxides and oxynitrides, this method's mean error, and its root-mean-square error in a change, were: density 1% low and 5% (45 cases); Young's modulus 18% low and 21% (29 cases); index 1% high and 3% (34 cases); dielectric constant κ 3% low and 37% (76 cases); Tauc gap 13% low and 23% (31 cases, and 1 with no value). Over amorphous materials of all sorts, they were 1% high and 2% for 50 bond lengths, and 1% high and 13% for 53 coordination numbers. No formation energy or thermal conductivity was compared.", "properties": {"density": {"bar": "met", "least_change_taken_as_resolved": "12%"}, "Young's modulus": {"bar": "missed, with an error in a change of 21% (23% among films), against a bar of 11% and 64% for predicting no change", "least_change_taken_as_resolved": "26%"}, "refractive index": {"bar": "missed, with an error in a change of 4.1% among films, against a bar of 3.5% and 19% for predicting no change", "least_change_taken_as_resolved": "7%"}, "dielectric constant κ": {"bar": "missed, with an error in a change of 37% (45% among films), against a bar of 15% and 90% for predicting no change", "least_change_taken_as_resolved": "57%"}, "Tauc gap": {"bar": "missed, with an error in a change of 23%, against a bar of 9% and 39% for predicting no change", "least_change_taken_as_resolved": "26%"}, "mean bond length": {"bar": "missed, with an error in a change of 2.7% among films, against a bar of 2% and 22% for predicting no change", "least_change_taken_as_resolved": "4%"}, "mean coordination number": {"bar": "missed, with an error in a change of 13% (15% among films), against a bar of 10% and 69% for predicting no change", "least_change_taken_as_resolved": "17%"}}}, "atoms_in_the_cell": {"O": 66, "Ti": 28, "Zr": 5}, "density_g_per_cm3": 4.222, "youngs_modulus_gpa": 134.363, "mean_coordination": 5.909, "mean_bond_length_angstrom": 1.99, "formation_energy_ev_per_atom": -3.354, "static_dielectric_constant": 32.252, "refractive_index": 2.41, "tauc_gap_ev": 4.074, "bulk_modulus_gpa": 130.823, "shear_modulus_gpa": 50.557, "electronic_dielectric_constant": 5.468, "hse06_gap_between_levels_at_gamma_ev": 4.084, "failures": [], "structure_from_the_learned_potential": {"cubic_cell_side_angstrom": 10.391, "positions_angstrom": {"O": [[3.508, 3.128, 5.488], [1.717, 8.92, 1.534], [6.499, 10.088, 5.126], [5.782, 1.564, 6.749], [2.386, 6.061, 1.468], [2.647, 2.361, 2.876], [2.712, 7.479, 7.439], [2.199, 4.316, 7.612], [3.723, 5.989, 5.571], [5.238, 9.868, 1.659], [10.116, 5.593, 8.179], [0.473, 3.864, 2.528], [6.563, 6.418, 4.371], [7.866, 5.578, 9.178], [1.289, 1.727, 8.636], [3.705, 5.741, 9.634], [9.767, 8.327, 6.102], [7.342, 6.643, 1.625], [3.165, 0.834, 0.886], [4.974, 1.414, 3.764], [7.83, 6.597, 6.693], [3.616, 1.573, 8.664], [9.561, 0.844, 6.746], [0.017, 10.24, 9.819], [9.153, 9.815, 4.265], [4.582, 3.662, 8.5], [3.812, 9.758, 6.724], [9.236, 8.096, 8.892], [5.51, 10.337, 8.685], [8.955, 7.209, 4.032], [1.017, 9.541, 7.473], [1.475, 7.343, 9.645], [1.025, 3.772, 10.099], [7.127, 8.467, 10.197], [8.191, 0.83, 9.383], [4.929, 6.68, 2.088], [4.586, 8.241, 10.346], [8.492, 4.862, 2.939], [2.786, 9.613, 9.398], [0.602, 6.78, 2.948], [5.511, 1.47, 0.165], [1.053, 3.626, 4.959], [4.463, 4.213, 2.591], [5.382, 7.97, 6.054], [8.891, 3.292, 0.508], [6.591, 2.875, 1.979], [6.731, 8.64, 3.108], [6.838, 3.074, 9.368], [1.927, 0.995, 6.083], [3.248, 3.422, 0.53], [4.013, 8.957, 4.073], [6.025, 4.001, 4.722], [0.973, 6.162, 5.866], [7.278, 8.95, 7.298], [9.48, 8.37, 1.35], [6.71, 4.343, 7.197], [8.795, 2.173, 3.671], [5.812, 4.931, 0.533], [8.321, 0.465, 1.468], [9.281, 3.221, 8.267], [9.022, 4.326, 5.594], [0.561, 1.259, 1.534], [0.69, 0.878, 4.084], [5.708, 6.57, 8.235], [1.659, 8.671, 4.995], [9.998, 5.932, 0.718]], "Ti": [[2.382, 0.334, 7.752], [0.396, 7.399, 4.65], [7.539, 2.116, 0.552], [5.423, 9.877, 3.563], [9.562, 3.774, 3.936], [5.995, 8.016, 1.408], [1.999, 2.13, 4.583], [3.542, 8.159, 5.701], [2.631, 3.198, 9.017], [5.97, 4.875, 9.132], [1.417, 2.909, 1.469], [1.562, 10.318, 0.493], [4.456, 10.164, 10.268], [9.026, 6.677, 2.245], [5.212, 2.521, 5.229], [3.301, 7.431, 9.172], [5.534, 2.014, 8.622], [1.09, 7.212, 1.141], [8.789, 9.469, 0.009], [0.247, 10.165, 5.713], [2.311, 4.791, 5.938], [9.74, 4.584, 9.853], [9.483, 0.666, 2.974], [7.508, 7.432, 8.545], [3.955, 5.306, 1.095], [5.748, 9.874, 6.886], [9.701, 1.423, 8.452], [8.541, 4.747, 7.248]], "Zr": [[0.487, 7.441, 7.761], [4.551, 2.282, 1.84], [7.66, 8.256, 5.172], [5.799, 5.819, 6.086], [6.381, 5.053, 2.76]]}}, "structure_relaxed_by_dft": {"cubic_cell_side_angstrom": 10.391, "positions_angstrom": {"O": [[3.52, 3.129, 5.472], [1.685, 8.975, 1.517], [6.49, 10.063, 5.141], [5.775, 1.547, 6.759], [2.399, 6.131, 1.472], [2.64, 2.37, 2.872], [2.702, 7.443, 7.437], [2.197, 4.294, 7.584], [3.732, 5.976, 5.557], [5.24, 9.852, 1.667], [10.128, 5.596, 8.167], [0.498, 3.928, 2.525], [6.581, 6.41, 4.389], [7.89, 5.561, 9.183], [1.281, 1.71, 8.699], [3.581, 5.693, 9.635], [9.753, 8.328, 6.104], [7.336, 6.642, 1.631], [3.18, 0.839, 0.882], [4.978, 1.398, 3.77], [7.825, 6.591, 6.705], [3.608, 1.609, 8.627], [9.571, 0.854, 6.75], [10.386, 10.235, 9.813], [9.166, 9.807, 4.266], [4.614, 3.675, 8.515], [3.799, 9.74, 6.726], [9.228, 8.089, 8.898], [5.478, 10.324, 8.688], [8.956, 7.191, 4.029], [1.013, 9.54, 7.487], [1.476, 7.378, 9.645], [1.044, 3.807, 10.088], [7.11, 8.474, 10.192], [8.177, 0.818, 9.375], [4.928, 6.674, 2.12], [4.563, 8.209, 10.363], [8.492, 4.854, 2.914], [2.792, 9.637, 9.395], [0.603, 6.82, 2.935], [5.515, 1.454, 0.161], [1.059, 3.614, 4.953], [4.448, 4.214, 2.596], [5.363, 7.954, 6.096], [8.919, 3.276, 0.483], [6.587, 2.887, 1.971], [6.741, 8.635, 3.119], [6.856, 3.054, 9.374], [1.929, 1.004, 6.092], [3.253, 3.421, 0.548], [4.027, 8.905, 4.073], [6.028, 3.989, 4.719], [0.976, 6.16, 5.84], [7.264, 8.938, 7.326], [9.463, 8.374, 1.349], [6.734, 4.329, 7.19], [8.801, 2.168, 3.642], [5.777, 4.957, 0.523], [8.326, 0.469, 1.466], [9.291, 3.226, 8.249], [9.032, 4.348, 5.558], [0.56, 1.299, 1.508], [0.7, 0.87, 4.077], [5.695, 6.546, 8.276], [1.647, 8.679, 5.032], [10.011, 5.945, 0.713]], "Ti": [[2.373, 0.351, 7.763], [0.385, 7.403, 4.637], [7.551, 2.118, 0.562], [5.423, 9.856, 3.572], [9.575, 3.774, 3.906], [5.991, 7.997, 1.425], [2.009, 2.12, 4.577], [3.52, 8.145, 5.707], [2.667, 3.246, 9.023], [6.035, 4.861, 9.135], [1.413, 2.94, 1.456], [1.56, 10.358, 0.453], [4.461, 10.151, 10.283], [9.027, 6.675, 2.237], [5.222, 2.507, 5.238], [3.319, 7.39, 9.168], [5.536, 1.998, 8.627], [1.08, 7.259, 1.124], [8.764, 9.489, 0.011], [0.242, 10.163, 5.715], [2.309, 4.786, 5.911], [9.754, 4.607, 9.836], [9.507, 0.66, 2.972], [7.51, 7.45, 8.55], [3.939, 5.31, 1.114], [5.729, 9.848, 6.886], [9.701, 1.427, 8.462], [8.563, 4.739, 7.221]], "Zr": [[0.501, 7.46, 7.754], [4.548, 2.272, 1.855], [7.663, 8.235, 5.18], [5.799, 5.809, 6.095], [6.375, 5.048, 2.774]]}}, "run_times": ["melt and quench on the learned potential PET-MAD-S 1.6 (with VASP's single points, to correct its pressure), 6 runs (99 to 102 atoms): 4,089 to 6,876 s each on 4 vCPUs (AMD EPYC, Intel Xeon).", "r²SCAN+rVV10 relaxation in VASP, 6 runs (99 to 102 atoms): 450 to 7,457 s each on 16 vCPUs (AMD EPYC, Intel Xeon).", "r²SCAN response to a field in VASP, 4 runs (99 to 102 atoms): 973 to 2,160 s each on 16 vCPUs (AMD EPYC, Intel Xeon).", "r²SCAN+rVV10 force constants in VASP, 4 runs (99 to 102 atoms): 817 to 1,548 s each on 16 vCPUs (AMD EPYC, Intel Xeon).", "r²SCAN+rVV10 elastic constants in VASP, 6 runs (99 to 102 atoms): 1,813 to 4,599 s each on 16 vCPUs (AMD EPYC, Intel Xeon).", "HSE06 levels in VASP, 4 runs (99 to 102 atoms): 216 to 424 s each on 16 vCPUs (AMD EPYC, Intel Xeon).", "r²SCAN optical spectrum in VASP, 4 runs (99 to 102 atoms): 732 to 1,068 s each on 16 vCPUs (AMD EPYC, Intel Xeon)."]}